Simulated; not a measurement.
{"material": "amorphous Al₃₉Zn₃₄Sn₂₇ oxide", "family": "amorphous oxide semiconductors", "design": {"base": "Sn", "second": "Al", "second_percent": 39, "third": "Zn", "third_percent": 34, "fourth": null, "fourth_percent": 0}, "nominal_atomic_percent": {"Al": 15.82, "O": 59.43, "Sn": 10.95, "Zn": 13.79}, "method": "One cell of this glass, which learned potentials quenched from the melt and DFT then relaxed. One cell's values scatter about the glass's. Springs kept the hot anions from pairing. So fast a quench leaves more disorder than a real glass has, and the composition may really crystallise or unmix. VASP then calculated the cells in r²SCAN+rVV10 at one k-point, without spin. A cell counts as relaxed if no force is over 0.15 eV/Å. A learned potential proposes how the ions follow a strain or a field, and directions in which it slides are pinned. That can leave one cell's modulus a fifth too high. The moduli are Voigt's averages, an upper bound. Neighbours are counted within 1.32 times the cation's usual distance to its three nearest anions, and their means are over the cations. The mean bond length averages each kind of bond's median. The formation energy is from the elements' crystals and molecules, whose runs had their own cutoff and k-meshes, with no correction. The electrons' responses are plain r²SCAN's. The spectrum is of independent electrons on a finer mesh, with the empty bands raised by HSE06's shift. Tauc's line is fitted where α is 30,000 to 200,000 per cm, and no gap is given where it ends well below the cells' lowest transitions. The index is at 633 nm, from ε∞ in a finite field, with that spectrum's dispersion.", "check_against_measurements": {"summary": "Against measurements on dense films and bulk glasses of oxides and oxynitrides, this method's mean error, and its root-mean-square error in a change, were: density 1% low and 5% (45 cases); Young's modulus 18% low and 21% (29 cases); index 1% high and 3% (34 cases); dielectric constant κ 3% low and 37% (76 cases); Tauc gap 13% low and 23% (31 cases, and 1 with no value). Over amorphous materials of all sorts, they were 1% high and 2% for 50 bond lengths, and 1% high and 13% for 53 coordination numbers. No formation energy or thermal conductivity was compared.", "properties": {"density": {"bar": "met", "least_change_taken_as_resolved": "12%"}, "Young's modulus": {"bar": "missed, with an error in a change of 21% (23% among films), against a bar of 11% and 64% for predicting no change", "least_change_taken_as_resolved": "26%"}, "refractive index": {"bar": "missed, with an error in a change of 4.1% among films, against a bar of 3.5% and 19% for predicting no change", "least_change_taken_as_resolved": "7%"}, "dielectric constant κ": {"bar": "missed, with an error in a change of 37% (45% among films), against a bar of 15% and 90% for predicting no change", "least_change_taken_as_resolved": "57%"}, "mean bond length": {"bar": "missed, with an error in a change of 2.7% among films, against a bar of 2% and 22% for predicting no change", "least_change_taken_as_resolved": "4%"}, "mean coordination number": {"bar": "missed, with an error in a change of 13% (15% among films), against a bar of 10% and 69% for predicting no change", "least_change_taken_as_resolved": "17%"}}}, "atoms_in_the_cell": {"Al": 16, "O": 60, "Sn": 11, "Zn": 14}, "density_g_per_cm3": 5.053, "youngs_modulus_gpa": 132.379, "mean_coordination": 4.732, "mean_bond_length_angstrom": 1.947, "formation_energy_ev_per_atom": -2.281, "static_dielectric_constant": 10.659, "refractive_index": 1.883, "tauc_gap_ev": 3.154, "bulk_modulus_gpa": 113.173, "shear_modulus_gpa": 50.718, "electronic_dielectric_constant": 3.436, "hse06_gap_between_levels_at_gamma_ev": 3.078, "failures": [], "structure_from_the_learned_potential": {"cubic_cell_side_angstrom": 10.609, "positions_angstrom": {"Al": [[6.43, 9.297, 4.036], [1.164, 7.348, 0.827], [7.443, 6.312, 5.24], [1.914, 6.032, 3.728], [10.544, 3.832, 4.733], [9.899, 6.933, 3.36], [6.207, 8.831, 0.973], [4.326, 1.985, 0.749], [2.85, 3.624, 5.893], [9.005, 3.558, 1.912], [9.252, 9.112, 0.785], [4.46, 5.058, 10.212], [7.412, 1.106, 1.244], [7.277, 2.5, 6.875], [9.752, 9.589, 3.421], [6.578, 5.642, 8.165]], "O": [[5.482, 8.98, 2.582], [5.587, 5.306, 3.714], [0.195, 1.54, 7.501], [10.144, 4.657, 1.141], [8.1, 2.989, 8.425], [4.438, 2.664, 2.431], [6.138, 1.808, 0.19], [7.487, 4.272, 1.357], [1.277, 6.83, 7.108], [8.903, 2.074, 0.914], [5.697, 1.976, 7.377], [3.873, 6.22, 8.978], [10.242, 7.734, 10.591], [7.201, 3.012, 5.178], [1.403, 0.31, 9.833], [9.727, 3.965, 6.29], [5.793, 4.487, 9.234], [0.727, 9.712, 6.734], [1.388, 2.876, 5.123], [3.243, 7.291, 3.796], [8.08, 9.953, 4.054], [5.388, 10.059, 7.733], [4.938, 5.704, 1.15], [2.409, 8.561, 1.051], [10.32, 10.233, 1.853], [0.853, 6.845, 2.461], [10.262, 0.544, 4.419], [8.231, 1.062, 6.427], [7.105, 7.345, 0.801], [8.191, 5.752, 8.927], [5.82, 10.516, 5.129], [6.238, 5.537, 6.376], [9.483, 10.407, 10.061], [6.349, 7.691, 4.827], [1.745, 5.856, 10.55], [2.248, 4.646, 2.654], [4.2, 2.705, 5.235], [2.822, 8.87, 8.766], [0.276, 5.559, 4.462], [9.107, 8.195, 2.347], [8.707, 6.868, 6.301], [7.108, 1.637, 2.882], [1.302, 2.171, 1.768], [6.37, 7.377, 8.363], [3.007, 5.238, 5.187], [9.478, 3.099, 3.547], [3.976, 7.844, 6.537], [3.633, 0.42, 1.506], [3.841, 1.249, 9.736], [0.04, 5.105, 8.608], [4.987, 9.119, 10.343], [8.708, 9.257, 7.624], [2.454, 3.854, 7.641], [0.614, 2.829, 9.884], [8.255, 6.021, 3.631], [2.785, 0.324, 4.57], [10.425, 8.29, 4.441], [7.531, 9.988, 0.974], [2.749, 1.097, 7.085], [3.437, 3.64, 0.119]], "Sn": [[4.595, 6.535, 5.159], [0.084, 1.083, 0.518], [4.667, 8.248, 8.438], [3.07, 10.017, 10.432], [1.169, 0.849, 5.763], [10.073, 3.246, 8.15], [4.433, 0.882, 6.099], [1.476, 4.014, 0.905], [2.013, 5.645, 8.482], [6.745, 5.962, 2.12], [8.373, 1.437, 4.436]], "Zn": [[10.311, 5.883, 6.544], [5.728, 2.911, 3.926], [5.594, 0.958, 9.007], [2.794, 1.472, 3.002], [4.121, 4.577, 2.5], [7.171, 3.498, 10.129], [9.599, 5.873, 10.231], [10.34, 10.358, 8.372], [7.14, 10.125, 6.89], [2.254, 1.986, 8.767], [9.715, 8.684, 6.102], [3.524, 8.789, 2.63], [2.17, 8.515, 6.881], [8.347, 7.564, 8.312]]}}, "structure_relaxed_by_dft": {"cubic_cell_side_angstrom": 10.589, "positions_angstrom": {"Al": [[6.386, 9.301, 4.041], [1.161, 7.385, 0.821], [7.423, 6.296, 5.23], [1.905, 6.047, 3.696], [10.573, 3.786, 4.685], [9.866, 6.91, 3.33], [6.112, 8.864, 1.052], [4.283, 2.027, 0.718], [2.868, 3.59, 5.829], [8.98, 3.569, 1.917], [9.182, 9.109, 0.767], [4.473, 5.031, 10.176], [7.368, 1.132, 1.264], [7.333, 2.512, 6.912], [9.702, 9.566, 3.399], [6.568, 5.631, 8.145]], "O": [[5.364, 9.044, 2.64], [5.574, 5.345, 3.709], [0.335, 1.519, 7.454], [10.118, 4.651, 1.127], [8.17, 2.983, 8.439], [4.397, 2.695, 2.425], [6.104, 1.849, 0.223], [7.472, 4.294, 1.371], [1.336, 6.778, 7.032], [8.851, 2.094, 0.911], [5.771, 2.032, 7.515], [3.888, 6.18, 8.932], [10.207, 7.749, 10.548], [7.162, 2.984, 5.21], [1.37, 0.274, 9.806], [9.76, 3.889, 6.245], [5.806, 4.46, 9.208], [0.724, 9.651, 6.694], [1.442, 2.796, 5.03], [3.179, 7.343, 3.829], [8.04, 9.947, 4.034], [5.457, 10.06, 7.775], [4.946, 5.676, 1.127], [2.359, 8.62, 1.154], [10.249, 10.236, 1.836], [0.822, 6.814, 2.426], [10.205, 0.53, 4.4], [8.253, 1.059, 6.452], [7.029, 7.396, 0.821], [8.174, 5.718, 8.941], [5.838, 10.518, 5.168], [6.221, 5.539, 6.368], [9.417, 10.414, 10.016], [6.35, 7.693, 4.821], [1.728, 5.884, 10.503], [2.239, 4.653, 2.626], [4.204, 2.588, 5.259], [2.815, 8.811, 8.795], [0.295, 5.525, 4.445], [9.063, 8.174, 2.324], [8.7, 6.819, 6.301], [7.074, 1.656, 2.901], [1.246, 2.203, 1.744], [6.377, 7.368, 8.374], [3.046, 5.196, 5.128], [9.455, 3.081, 3.537], [4.011, 7.882, 6.537], [3.609, 0.491, 1.48], [3.815, 1.237, 9.671], [0.062, 5.09, 8.554], [4.97, 9.146, 10.331], [8.745, 9.2, 7.63], [2.441, 3.789, 7.571], [0.614, 2.817, 9.851], [8.245, 6.006, 3.626], [2.574, 0.09, 4.226], [10.395, 8.265, 4.403], [7.47, 9.998, 0.99], [2.787, 0.866, 6.964], [3.415, 3.645, 0.092]], "Sn": [[4.571, 6.574, 5.129], [0.05, 1.095, 0.495], [4.674, 8.234, 8.455], [3.047, 9.991, 10.456], [1.207, 0.738, 5.636], [10.129, 3.209, 8.105], [4.611, 0.906, 6.306], [1.467, 4.033, 0.875], [2.032, 5.605, 8.437], [6.726, 5.984, 2.116], [8.344, 1.433, 4.45]], "Zn": [[10.313, 5.838, 6.506], [5.7, 2.847, 3.912], [5.653, 0.913, 9.122], [2.729, 1.555, 2.958], [4.118, 4.61, 2.515], [7.228, 3.534, 10.113], [9.619, 5.857, 10.201], [10.355, 10.326, 8.351], [7.21, 10.061, 6.896], [2.222, 1.86, 8.645], [9.725, 8.594, 6.095], [3.251, 9.133, 2.943], [2.192, 8.5, 6.891], [8.354, 7.529, 8.337]]}}, "run_times": ["melt and quench on the learned potential PET-MAD-S 1.6 (with VASP's single points, to correct its pressure), 6 runs (101 atoms): 1,670 to 3,248 s each on 16 vCPUs (AMD EPYC, Intel Xeon).", "r²SCAN+rVV10 relaxation in VASP, 6 runs (101 atoms): 660 to 1,928 s each on 16 vCPUs (AMD EPYC, Intel Xeon).", "r²SCAN response to a field in VASP, 4 runs (101 atoms): 1,326 to 1,998 s each on 16 vCPUs (AMD EPYC, Intel Xeon).", "r²SCAN+rVV10 force constants in VASP, 4 runs (101 atoms): 907 to 1,889 s each on 16 vCPUs (AMD EPYC, Intel Xeon).", "r²SCAN+rVV10 elastic constants in VASP, 6 runs (101 atoms): 1,889 to 2,779 s each on 16 vCPUs (AMD EPYC).", "HSE06 levels in VASP, 4 runs (101 atoms): 178 to 289 s each on 16 vCPUs (AMD EPYC, Intel Xeon).", "r²SCAN optical spectrum in VASP, 4 runs (101 atoms): 1,000 to 1,345 s each on 16 vCPUs (AMD EPYC)."]}